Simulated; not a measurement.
{"formula": "Mg3Bi2", "space_group": "P-3m1", "property": "the elastic constants, and the bulk, shear and Young's moduli, in HSE06", "method": {"name": "small strains in HSE06, starting from the crystal as relaxed in HSE06", "program": "dft", "run_in": "HSE06", "as_run": ["The DFT code strained the relaxed crystal in HSE06. Its stresses are corrected for a coarse k-mesh by runs of r²SCAN."], "in_general": "The crystal is relaxed in HSE06, with D3 dispersion if its ground state is in HSE06+D3 or has layers, chains or molecules, and strained slightly along each independent direction, in its magnetic order. Each cell's atoms are relaxed on a coarse k-mesh, and r²SCAN's change of stress on a fine one corrects for that, except in magnetic, correlated or nearly gapless insulators. The moduli are Hill's means at 0 K. The DFT code relaxes the crystal and each strained cell's atoms, and gives the stresses. Our own scripts combine them and fit the constants.", "caveats": ["Those differ slightly, which adds to the error of any difference between the runs, and can by itself fail a check."]}, "notes": ["The DFT code strained the relaxed crystal in HSE06. Its stresses are corrected for a coarse k-mesh by runs of r²SCAN."], "values": {"bulk_modulus_in_HSE06_in_GPa": 41, "shear_modulus_in_HSE06_in_GPa": 15, "Young's_modulus_in_HSE06_in_GPa": 41}, "structure": {"cell": {"a": 4.669, "c": 7.367}, "sites": [["Mg", "1a", 0, 0, 0], ["Mg", "2d", "1/3", "2/3", 0.3703], ["Bi", "2d", "1/3", "2/3", 0.7777]], "relaxed_in": "HSE06", "starting_structure": "a calculated one from the Materials Project"}, "notes_on_the_results": {"notes": ["Elastic constants in GPa (atoms relaxed under strains of about 1%, x along a and y in the plane of a and b): C₁₁ = 68.0, C₁₂ = 35.2, C₁₃ = 21.3, C₃₃ = 75.3, C₄₄ = 13.0, C₁₄ = −6.4.", "A polycrystal, by Hill's mean: bulk modulus 40.8 GPa, shear modulus 15.3 GPa, Young's modulus 40.8 GPa, Poisson's ratio 0.33.", "Held at the hybrid's lattice and not its own, and with its atoms relaxed, r²SCAN gives a bulk modulus of 41.5 GPa and a shear modulus of 17.3 GPa."]}, "run_times": {"this_calculation": ["r²SCAN relaxation in a fixed cell for the elastic constants, 5 runs (5 atoms, 2,025 k-points): from 21 s (3 steps) to 1.9 min (4 steps) on 16 vCPUs, summing to 5.3 min.", "HSE06 relaxation in a fixed cell for the elastic constants, 4 runs (5 atoms, 75 k-points, 2 steps): 14 to 27 s each on 16 vCPUs, summing to 80 s.", "r²SCAN single point for the elastic constants, 4 runs (5 atoms, 75 k-points): 8 s each on 4 vCPUs (Intel Xeon), summing to 32 s.", "r²SCAN single point for the elastic constants, 4 runs (5 atoms, 2,025 k-points): 7 to 12 s each on 16 vCPUs (AMD EPYC), summing to 38 s.", "Together these used 2.0 vCPU-hours."]}}